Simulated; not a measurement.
{"formula": "RbNaAsS3", "space_group": "C2/m", "property": "band gap", "method": {"name": "HSE06, without phonons or spin–orbit coupling, but for the values that name the coupling", "program": "dft", "known_error": "In our tests on 150 semiconductors to which it gave 1 to 4 eV, HSE06 missed the measured gap by 0.3 eV on average, and was up to about 1 eV too narrow in ionic ones."}, "notes": ["HSE06's band edges were sought on its k-mesh, at points where the ground state's bands lie at or near their edges, and where its own levels pointed to a narrower gap. So a place that symmetry doesn't fix is usually taken from those bands, and is only rough.", "Coordinates of k are in the reciprocal axes of the conventional cell."], "values": {"band_gap_eV": 2.51, "gap_type": "indirect", "valence_top_at": "near k = (0, 0.67, 0.5)", "conduction_bottom_at": "zone-boundary point k = (0, 0, 0.5)", "least_direct_gap_eV": 2.57, "least_direct_gap_at": "zone-boundary point k = (0, 0, 0.5)", "band_gap_with_spin_orbit_eV": 2.51}, "structure": {"cell": {"a": 7.756, "b": 12.105, "c": 7.66, "beta": 107.25}, "sites": [["Rb", "4g", 0, 0.1523, 0], ["Na", "4h", 0, 0.3177, 0.5], ["As", "4i", 0.4411, 0, 0.8247], ["S", "4i", 0.3245, 0, 0.2705], ["S", "8j", 0.215, 0.3514, 0.2572]], "relaxed_in": "r²SCAN+rVV10", "starting_structure": "a calculated one, made by putting other elements into a structure from the Materials Project or the Crystallography Open Database and relaxing it with the learned potential PET-OMat"}, "ground_state": {"method": "r²SCAN+rVV10", "program": "dft", "energy_above_hull_meV_per_atom": 69, "band_gap_eV": 1.88, "magnetic_order": "none"}, "notes_on_the_results": {"notes": ["Spin–orbit coupling doesn't change the gap in r²SCAN on this structure, and so is taken not to change HSE06's."]}, "run_times": {"this_property": ["HSE06 single point with band energies (12 atoms, 30 k-points, bands at 5 k-points): 20 s on 16 vCPUs (Intel Xeon).", "r²SCAN single point, 2 runs (12 atoms): 10 s (30 k-points) and 19 s (108 k-points) on 4 vCPUs (Intel Xeon).", "r²SCAN single point with band energies, 2 runs (12 atoms, 30 k-points): 7 s (bands at 58 k-points) and 10 s (bands at 77 k-points) on 16 vCPUs (Intel Xeon).", "r²SCAN single point with band energies (12 atoms, 30 k-points, bands at 10 k-points): 15 s on 4 vCPUs (Intel Xeon).", "r²SCAN+SOC single point with band energies (12 atoms, 30 k-points, with a search for the band edges over many further k-points): 17 s on 16 vCPUs (Intel Xeon).", "Together these used 17 vCPU-minutes.", "Of these, the runs added for a study of the band edges with spin–orbit coupling (methods run: r²SCAN, r²SCAN+SOC) used 12 vCPU-minutes.", "A calculation may also rest on runs that weren't added for it."]}}